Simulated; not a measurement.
{"title": "Diffusion of Au through Ni₃Si, by Ni vacancies", "series": ["Au in silicides, on a metal's site", "Guests in Ni₃Si, on the Ni site"], "method": "Plane-wave PAW DFT in our DFT code, in a neutral periodic cell of the ideal crystal, of fixed size, at 0 K, with no zero-point energy or spin–orbit coupling. The learned potential PET-MAD-S 1.6 proposed starting structures, and gives none of the values. r²SCAN relaxed them with quicker settings: a 2×2×2 k-mesh, a smearing of 0.2 eV, coarser grids, larger cores for a host's late metals, and plane waves that fade out around 390 eV. r²SCAN's energies are single points at those structures, on a 7×7×7 mesh (interpolated from a coarser one) with that cutoff at 510 eV and a search for lower electronic and magnetic states, and are extrapolated from a smearing of 0.1 eV to none. PBEsol, RPBE and optB86b-vdW gave single points on the coarse mesh, with spin only where r²SCAN has moments and with those structures stretched to each one's own lattice, and take r²SCAN's correction for the mesh.", "search": "The potential found 8 forms and tried 38 paths between them. r²SCAN then made 9 relaxations, screened the saddles that could matter by single points, and made 5 climbing-image elastic bands, from bent starts. No saddle's vibrations were calculated. The search allows one vacancy, within 4.5 Å of the guest, and at most one host atom on a wrong site, so it leaves out clusters of vacancies. This is diffusion through the perfect lattice, while in a real film grain boundaries are often much faster.", "definitions": "The migration barrier is the highest saddle of the lowest path found on which the guest can travel without end, over the defect's lowest form. The pair has to travel as a whole, so the vacancy must also get round the guest, or leave it and come back. A binding energy is positive where the two attract. The activation energies are the highest saddle over the lone guest on its site, with and without the cost of making the vacancy, and hold at low temperature while few guests are paired. But where a vacancy costs less than the binding energy, most guests on these sites are paired in equilibrium, so the one with equilibrium vacancies counts from the pair, and equals the migration barrier. Clusters aren't allowed for. A guest that prefers another sort of site has to pay that difference too. A removed host atom goes to a reservoir at either of two limits. Each is where the host meets that pure element (face-centred cubic Ni; diamond-cubic Si) or, if that comes first, where the other element's vacancies cost nothing. Each method has its own limits, which are named as in r²SCAN. These are outer bounds, which ignore antisites, the host's other compounds and any that the guest would form. A relaxation volume is by how much the defect would swell a free crystal, and directions are on the conventional cell's three axes.", "known_errors": "Against measurements, the main method's activation energies with equilibrium vacancies, taken at a pure element's chemical potential or midway between the two and not at these records' narrower limits, were 51% off on average (2.25 eV, and at worst 101% too high, for Mo in MoSi₂) for 10 cases in TiC, ZrC, NbC, NiAl, MoSi₂, TiSi₂, CoSi₂ and TiN, and 9 were too high. That misses our mark for the values. The other functionals erred alike. The cell's size and the search's limits explain a part. The rest, which wasn't tested, is probably that real samples are off stoichiometry, and diffuse by clusters of defects or along boundaries. So diffusion in a real film may be many decades faster. The barrier wasn't checked apart from the other terms. In tests, a final mesh 1.6 times as dense moved 9 barriers by 0.01 eV on average (0.4% of their size, and 0.03 eV at most), and 21 vacancies' formation energies by 0.03 eV on average (1.4% of their size, and 0.13 eV at most). Cells of twice the size moved 14 barriers by 0.09 eV on average (3.0% of their size, and 0.39 eV at most), and 12 vacancies' formation energies by 0.07 eV on average (2.3% of their size, and 0.29 eV at most). VASP in our DFT code's place moved 7 barriers by 0.01 eV on average (0.3% of their size, and 0.02 eV at most), and 4 vacancies' formation energies by 0.01 eV on average (0.3% of their size, and 0.02 eV at most). The search can miss a lower path or form. Of 53 routes that a test searched again, twice as hard and with other potentials, 4 ended with a saddle or a resting form over 0.1 eV lower, and 2 with one that much higher, by up to 23% of the barrier. Binding energies are less sure in proportion. The denser mesh moved 7 of them by 0.03 eV on average (9% of their size, and 0.06 eV at most), and the larger cells moved 10 by 0.04 eV (10%, and 0.14 eV at most).", "doubts": ["Some of these results are doubtful; see the notes after them."], "host": {"name": "Ni₃Si", "structure": "Cu₃Au type", "space_group": "Pm-3m (221)", "r²SCAN lattice constants, Å": [3.464, 3.464, 3.464], "r²SCAN bulk modulus, GPa": 240, "supercell": "108 sites, at least 10.39 Å from their images", "formation energy, eV per atom": {"r²SCAN": -0.43, "PBEsol": -0.53, "RPBE": -0.43, "optB86b-vdW": -0.45}, "r²SCAN mean Bader charges, e": {"Ni": -0.16, "Si": 0.47}, "r²SCAN chemical potentials, in eV from the pure elements'": {"Ni-rich": {"Ni": 0.0, "Si": -1.74}, "Si-rich": {"Ni": -0.58, "Si": 0.0}}}, "values": {"migration barrier, eV": {"r²SCAN": 1.34, "PBEsol": 1.31, "RPBE": 1.14, "optB86b-vdW": 1.2}, "vacancy's formation energy, eV": {"against pure Ni": {"r²SCAN": 1.57, "PBEsol": 1.7, "RPBE": 1.43, "optB86b-vdW": 1.56}, "Ni-rich": {"r²SCAN": 1.57, "PBEsol": 1.7, "RPBE": 1.43, "optB86b-vdW": 1.56}, "Si-rich": {"r²SCAN": 0.99, "PBEsol": 1.0, "RPBE": 0.86, "optB86b-vdW": 0.96}}, "activation energy with equilibrium vacancies, eV": {"Ni-rich": {"r²SCAN": 2.5, "PBEsol": 2.64, "RPBE": 2.2, "optB86b-vdW": 2.39}, "Si-rich": {"r²SCAN": 1.92, "PBEsol": 1.93, "RPBE": 1.63, "optB86b-vdW": 1.79}}, "binding energy of the lowest pair, eV": {"r²SCAN": 0.41, "PBEsol": 0.38, "RPBE": 0.36, "optB86b-vdW": 0.37}, "activation energy at a fixed concentration of vacancies, eV": {"r²SCAN": 0.93, "PBEsol": 0.94, "RPBE": 0.77, "optB86b-vdW": 0.83}, "r²SCAN binding energy of a pair 4.24 Å apart, partly with the quicker settings, eV": 0.02, "the path's highest hop that moves the guest": {"in which": "the guest moves 2.0 Å", "its top over the lowest pair, eV": {"r²SCAN": 0.68, "PBEsol": 0.67, "RPBE": 0.5, "optB86b-vdW": 0.55}}, "directions": "That barrier is for travel in all three dimensions.", "agreement": "r²SCAN, PBEsol, RPBE and optB86b-vdW put the migration barrier from 1.14 to 1.34 eV, a spread of 15% of r²SCAN's value."}, "rates": {"about": "Each is log₁₀ of a rate in s⁻¹, as ν exp(−E/kT) with that functional's energy. ν is 4.5 THz, the frequency in a sine-shaped well of the limiting hop's r²SCAN height, length and mass. That leaves out the entropy and the number of equivalent hops, which can add two or more decades, and an error of 0.1 eV is 0.75 decades at 400 °C.", "one pair's passages over the highest saddle": {"100 °C": {"r²SCAN": -5.4, "PBEsol": -5.1, "RPBE": -2.7, "optB86b-vdW": -3.5}, "400 °C": {"r²SCAN": 2.6, "PBEsol": 2.8, "RPBE": 4.2, "optB86b-vdW": 3.7}, "800 °C": {"r²SCAN": 6.4, "PBEsol": 6.5, "RPBE": 7.3, "optB86b-vdW": 7.0}}}, "the lowest form, in r²SCAN": {"form": "The guest is on a site of Ni, 0.23 Å from its centre. Empty site: Ni (2.2 Å from the guest).", "guest's nearest atoms' distances, Å": {"Si": [2.48, 2.48, 2.69, 2.69], "Ni": [2.49, 2.49, 2.51, 2.55, 2.57, 2.57, 2.67, 3.17]}, "guest's Bader charge, e": -0.78, "guest's Bader volume, Å³": 17.5, "guest's moment, μB": 0.0, "relaxation volume, Å³": 4.5, "atoms around the guest (x y z from it, Å)": "Si 1.87 -1.63 -0.13; Si -1.87 -1.63 -0.13; Ni 1.79 0.21 1.71; Ni -1.79 0.21 1.71; Ni 0.00 -1.57 -1.96; Ni 0.00 1.93 1.66; Ni -1.75 0.20 -1.87; Ni 1.75 0.20 -1.87; Ni 0.00 1.94 -1.83; Si -1.80 2.00 -0.10; Si 1.80 2.00 -0.10; Ni 0.00 -3.17 -0.10; Ni 0.00 0.14 3.34; Ni -3.45 0.21 -0.11; Ni 3.45 0.21 -0.11"}, "the highest saddle, in r²SCAN": {"on a hop in which": "an atom of Ni moves 2.34 Å", "that atom's nearest atoms' distances, Å": {"Si": [2.24, 2.25], "Ni": [2.32, 2.32, 2.67, 2.67, 2.76], "Au": [2.56]}, "guest's nearest atoms' distances, Å": {"Ni": [2.5, 2.5, 2.51, 2.52, 2.54, 2.54, 2.55, 2.56], "Si": [2.57, 2.58, 2.63, 2.63]}, "guest's Bader charge, e": -0.75, "guest's Bader volume, Å³": 16.4, "guest's moment, μB": 0.01, "relaxation volume, Å³": 7.0, "atoms around the guest (x y z from it, Å)": "Ni 1.76 -0.05 1.77; Ni -1.76 -0.05 1.77; Ni 0.00 -1.77 -1.78; Ni 0.00 1.77 1.79; Ni 1.76 0.01 -1.83; Ni -1.77 0.01 -1.83; Ni 0.00 1.78 -1.83; Ni -0.01 -2.43 0.81; Si 1.80 1.84 -0.04; Si -1.80 1.84 -0.04; Si 1.95 -1.76 -0.07; Si -1.96 -1.76 -0.07; Ni 0.00 -0.06 3.43; Ni 3.46 0.03 -0.04; Ni 0.00 3.46 -0.03; Ni -3.46 0.03 -0.04"}, "path": {"about": "Energies here are r²SCAN's with the quicker settings, over form A, which is the lowest with the final ones. These hops can be repeated without end, and each round advances the guest by 2.0 Å along [1 1 -1] on average.", "forms": {"A": {"energy, eV": 0.0, "form": "The guest is on a site of Ni, 0.23 Å from its centre. Empty site: Ni (2.2 Å from the guest)."}, "B": {"energy, eV": 0.45, "form": "The guest is on a site of Ni, 0.01 Å from its centre. Empty site: Ni (3.5 Å from the guest)."}, "C": {"energy, eV": 0.33, "form": "The guest is on a site of Ni, 0.05 Å from its centre. Empty site: Ni (3.4 Å from the guest)."}}, "hops": [{"from": "A", "to": "B", "in which": "an atom of Ni moves 2.34 Å", "top, eV": 1.38}, {"from": "B", "to": "A", "in which": "an atom of Ni moves 2.34 Å", "top, eV": 1.38}, {"from": "A", "to": "C", "in which": "an atom of Ni moves 2.31 Å", "top, eV": 1.16}, {"from": "C", "to": "A", "in which": "an atom of Ni moves 2.31 Å", "top, eV": 1.16}, {"from": "A", "to": "A", "in which": "the guest moves 2.0 Å", "top, eV": 0.7}]}, "notes_on_the_results": {"doubts": ["A host atom's hop limits the path, and atoms can take wrong sites well under its top. Cycles with two host atoms on wrong sites weren't tried, so the barrier is an upper bound."]}, "run_times": ["r²SCAN relaxation of the perfect supercell, in our DFT code (108 atoms): 38 s on 16 vCPUs (AMD EPYC).", "r²SCAN single points at the full cutoff, on the fine mesh with a search for lower electronic states, and on the coarse mesh, in our DFT code, 7 runs (107 to 108 atoms): 52 to 80 s each on one H100.", "single points in PBEsol, RPBE, optB86b-vdW, in our DFT code, 4 runs (107 to 108 atoms): 10 to 66 s each on one H100.", "relaxations of a reference crystal or molecule in each functional, in our DFT code, 8 runs (1 to 8 atoms): 6 to 22 s each on 8 vCPUs (AMD EPYC, Intel Xeon).", "a search for forms and paths with the learned potential PET-MAD-S 1.6, which only proposes structures (107 atoms): 507 s on 8 vCPUs (AMD EPYC).", "a stretch of the search for the lowest path, which is many r²SCAN relaxations and elastic bands, in our DFT code (107 atoms): 57 s on one H100.", "a search for single sites' forms with the learned potential PET-MAD-S 1.6, which only proposes structures, 2 runs (107 to 108 atoms): 76 to 270 s each on 4 vCPUs (Intel Xeon).", "r²SCAN relaxations of one site, in our DFT code, 2 runs (107 to 108 atoms): 61 to 102 s each on 8 vCPUs (AMD EPYC, Intel Xeon 6975P-C)."]}